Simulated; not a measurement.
{"formula": "Sr4RuO6", "space_group": "R-3c", "property": "electric field gradients and quadrupole couplings", "method": {"name": "r²SCAN", "program": "dft", "known_error": "In our tests on 74 crystals, none a known magnet or with a U, 83 quadrupole couplings lay typically 10% from the measured ones, but small ones can be far off, and in four salts with nearly degenerate d orbitals Fe's Mössbauer splittings were mostly 1.6 to 3 times too large."}, "notes": ["The gradients are for atoms at rest. Vzz is the tensor's principal value of largest size. A coupling is the size of eQVzz/h, for the isotope's tabulated quadrupole moment Q (Stone, IAEA, INDC(NDS)-0833, 2021). A site's number counts its element's sites in the structure's order.", "The gradients are those of the magnetic state, whose order, uneven filling of the orbitals or slight distortion can give a site a gradient or an asymmetry that the structure's symmetry forbids. Where it makes a site's atoms differ, the largest is given. An NQR line leaves out the hyperfine field of that order, which would split it.", "The remaining notes are on the crystal's structure and ground state.", "r²SCAN can choose the wrong magnetic order, or give one to a crystal that really has none."], "caution": "The crystal's structure or ground state is in some doubt; see the notes after the results.", "values": {"sites": {"Sr1": {"Vzz_1e21_V_per_m2": -18.1, "asymmetry": 0.0, "isotope": "87Sr", "quadrupole_coupling_size_MHz": 133, "highest_NQR_line_MHz": 22.2}, "Sr2": {"Vzz_1e21_V_per_m2": -8.03, "asymmetry": 0.03, "isotope": "87Sr", "quadrupole_coupling_size_MHz": 59.2, "highest_NQR_line_MHz": 9.87}, "Ru": {"Vzz_1e21_V_per_m2": -19.7, "asymmetry": 0.0, "isotope": "101Ru", "quadrupole_coupling_size_MHz": 219, "highest_NQR_line_MHz": 65.8}, "O": {"Vzz_1e21_V_per_m2": 6.83, "asymmetry": 0.53, "Vzz_axis": "towards a neighbouring Ru", "isotope": "17O", "quadrupole_coupling_size_MHz": 4.23, "highest_NQR_line_MHz": 1.21}}}, "structure": {"cell": {"a": 9.791, "c": 11.759}, "sites": [["Sr", "6a", 0, 0, 0.25], ["Sr", "18e", 0.3639, 0, 0.25], ["Ru", "6b", 0, 0, 0], ["O", "36f", 0.0275, 0.1842, 0.4018]], "relaxed_in": "r²SCAN", "starting_structure": "a calculated one from the Alexandria database"}, "ground_state": {"method": "r²SCAN", "program": "dft", "energy_above_hull_meV_per_atom": 0, "magnetic_order": "antiferromagnetic"}, "notes_on_the_results": {"notes": ["By Löwdin's projections, O's p orbital along the axis of Vzz holds 1.54 electrons, and the two across it 1.71 each on average. These counts move charge from anions to cations, so they compare only between sites with like neighbours, and to about 0.03 electron. So small an imbalance says little about the gradient.", "The remaining notes are on the crystal's structure and ground state.", "Without a U, the gap in r²SCAN of a compound with moments on an open d shell can be several times too narrow.", "The ground state leaves out spin–orbit coupling, which is strong on Ru, and can change or remove the moments, and with them the order and any gap."]}, "run_times": {"this_property": ["r²SCAN single point with electric field gradients (22 atoms, 128 k-points, spin-polarised): 15 s on 16 vCPUs (AMD EPYC).", "r²SCAN single point (22 atoms, 128 k-points, spin-polarised): 19 s on 16 vCPUs (AMD EPYC).", "Together these used 9.1 vCPU-minutes."]}}